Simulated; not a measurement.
{"material": "amorphous Al₇₅Hf₁₀Zr₁₀La₅ oxide", "nominal_atomic_percent": {"Al": 28.85, "Hf": 3.85, "La": 1.92, "O": 61.54, "Zr": 3.85}, "how_its_cells_were_made": "The learned potential PET-MAD-S 1.6 cooled 6 melts of about 103 atoms (starting temperature 3000 to 3300 K) at 66 to 73 K/ps, with its pressure corrected to DFT's, to 45% of their starting temperature, and then to 300 K in a few ps. VASP, in r²SCAN+rVV10 without spin, then relaxed each glass's atoms and volume at 0 K. Springs kept the hot anions from pairing. So fast a quench leaves more disorder than a real glass has, and the composition may really crystallise or unmix.", "cell": "Number 1 of 6. One cell's values scatter about the glass's.", "atoms_in_the_cell": {"Al": 28, "Hf": 4, "La": 2, "O": 61, "Zr": 4}, "structure": {"method": "A learned potential's quench, last relaxed in r²SCAN+rVV10 by our DFT code.", "cubic_cell_side_angstrom": 10.359, "positions_angstrom": {"Al": [[1.33, 0.14, 0.05], [6.44, 7.31, 8.68], [0.84, 7.92, 8.49], [4.81, 2.49, 3.87], [3.5, 8.38, 0.8], [7.86, 2.81, 4.07], [5.96, 7.6, 6.18], [4.77, 6.72, 3.46], [7.52, 2.4, 9.47], [3.04, 2.85, 9.93], [8.97, 7.07, 6.52], [2.83, 5.12, 4.92], [1.02, 1.9, 7.84], [4.96, 10.32, 3.08], [3.48, 9.04, 7.78], [6.78, 4.3, 6.78], [7.59, 9.29, 4.79], [9.42, 1.27, 5.56], [8.51, 0.88, 1.29], [0.54, 6.97, 3.7], [9.44, 4.35, 8.52], [1.95, 2.39, 4.97], [2.9, 8.36, 4.8], [0.58, 9.54, 5.82], [6.31, 5.17, 0.47], [3.71, 3.41, 6.87], [5.68, 2.61, 1.35], [10.2, 4.41, 5.89]], "Hf": [[9.63, 6.24, 0.93], [8.03, 5.89, 3.76], [5.91, 0.98, 6.53], [3.05, 5.42, 1.58]], "La": [[8.73, 9.73, 8.77], [0.16, 3.14, 1.84]], "O": [[6.91, 3.55, 0.29], [9.78, 4.55, 10.21], [3.63, 3.19, 4.95], [10.19, 7.23, 9.71], [5.09, 0.95, 4.71], [2.42, 9.27, 6.28], [8.55, 9.48, 0.98], [4.49, 0.21, 7.75], [9.53, 2.99, 4.99], [2.12, 6.74, 4.63], [6.47, 9.41, 6.16], [7.58, 6.49, 0.6], [0.95, 8.75, 4.13], [4.85, 4.48, 1.23], [1.02, 5.96, 2.19], [9.4, 5.5, 7.19], [9.02, 1.67, 10.08], [3.9, 5.2, 3.51], [1.9, 2.07, 3.2], [2.42, 7.44, 8.01], [0.77, 9.57, 9.08], [4.92, 7.85, 7.69], [5.48, 3.04, 6.85], [6.86, 1.02, 8.49], [3.11, 6.64, 10.34], [4.53, 2.01, 10.24], [6.4, 6.71, 2.85], [8.81, 4.67, 2.47], [0.32, 0.73, 1.42], [2.39, 2.16, 6.76], [3.37, 9.66, 3.64], [1.37, 4.14, 5.05], [2.16, 9.47, 1.24], [8.67, 1.79, 2.79], [7.65, 7.48, 5.23], [6.53, 8.75, 9.77], [7.62, 1.55, 5.45], [5.03, 9.39, 1.37], [7.45, 4.42, 5.11], [7.89, 7.71, 7.82], [4.64, 7.62, 4.95], [4.52, 1.58, 2.38], [10.3, 8.21, 6.94], [9.83, 6.08, 4.92], [6.2, 5.94, 6.98], [9.22, 7.32, 2.73], [7.82, 3.65, 8.16], [3.62, 9.26, 9.58], [10.11, 0.82, 7.21], [6.73, 1.11, 0.8], [2.23, 3.76, 0.81], [1.79, 1.64, 9.47], [9.17, 9.85, 5.19], [3.44, 3.95, 8.63], [0.26, 3.47, 7.58], [6.66, 9.51, 3.3], [6.31, 3.1, 3.16], [3.51, 5.18, 6.53], [0.87, 0.84, 4.99], [3.74, 7.34, 2.22], [5.58, 6.02, 9.49]], "Zr": [[6.98, 8.42, 1.47], [3.79, 6.02, 8.4], [5.27, 0.18, 9.77], [1.54, 0.11, 3.01]]}}, "density": {"method": "The volume that VASP's r²SCAN+rVV10 gave after the learned potential's quench.", "known_error": "It was 4% from the measured density (root mean square) in 45 oxide glasses and dense films.", "g_per_cm3": 4.61}, "thermal_conductivity": {"method": "Calculated by the harmonic theory of Allen and Feldman, in r²SCAN+rVV10 without spin, by our plane-wave PAW DFT code. That relaxed the cell's atoms again at its volume, to 0.003 eV/Å, and found its force constants by perturbation theory, at 500 eV and Γ. They were interpolated to 4×4×4 wavevectors, with the long-ranged forces of the Born charges. A mode's diffusivity sums its couplings to the others by the heat flux, and we gave that sum's delta function a Gaussian's standard deviation of 1.4 meV, which is four spacings of the lower half of the modes. The modes have Bose–Einstein statistics, and the structure is frozen at every temperature. Anharmonicity, the long free paths of sound waves, any electrons' heat and a film's interfaces are left out.", "known_error": "It usually reads low, and it failed its check on films. For about 55 bulk oxide glasses at room temperature, it gave a median 0.8 of the measured value, and 0.65 to 1.1 for eight in ten. About a quarter of those were measured as diffusivities, which we multiplied by our own heat capacities. For 19 oxide and nitride films the median was 0.8 too, but that range was 0.5 to 1.6, and it predicted the changes between one laboratory's films no better than assuming none. In–Zn and In–Ga–Zn oxides read 0.45 to 0.75, and no oxide of Hf or Zr could be checked. Other temperatures are nearly unchecked, and the cold values can be much lower still, as Si₃N₄'s was at 100 K.", "at_300_k_w_per_m_k": 1.18, "along_x_y_and_z_at_300_k_w_per_m_k": [1.18, 1.17, 1.19], "by_temperature_w_per_m_k": {"100 K": 0.461, "150 K": 0.721, "200 K": 0.922, "250 K": 1.07, "300 K": 1.18, "400 K": 1.32, "500 K": 1.4, "600 K": 1.45}}, "dielectric_response": {"method": "Perturbation theory in r²SCAN+rVV10 by our DFT code, on a shifted 2×2×2 mesh, with the ions' part from the harmonic modes at Γ. One soft mode can dominate that part in a cell.", "known_error": "These weren't themselves checked against measurements. In 356 oxide cells both constants were a median 2% above those of a method in VASP, whose static constant erred by about 25% against measured oxides. That one was 1.6 to 1.8 times too high for five of nine films with much La or Zr, and only 0.4 to 0.6 of the four highest measured constants, those of Nb₂O₅, SrTa₂O₆, LaLuO₃ and a bismuth borate.", "electronic_dielectric_constant": 3.35, "static_dielectric_constant": 14.1, "mean_born_charges_e": {"Al": 2.9, "Hf": 4.64, "La": 4.1, "O": -2.07, "Zr": 4.53}}, "run_times": ["r²SCAN+rVV10 relaxation, perturbation theory with a field and Allen–Feldman sums in our DFT code (99 atoms): 408 s on 16 vCPUs (AMD EPYC)."]}